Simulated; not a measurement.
{"material": "amorphous La₅₆Al₃₃Zr₁₁ oxide", "nominal_atomic_percent": {"Al": 12.92, "La": 21.92, "O": 60.86, "Zr": 4.31}, "how_its_cells_were_made": "The learned potential PET-MAD-S 1.6 cooled 6 melts of about 100 atoms (starting temperature 3700 to 4000 K) at 82 to 87 K/ps, with its pressure corrected to DFT's, to 45% of their starting temperature, and then to 300 K in a few ps. VASP, in r²SCAN+rVV10 without spin, then relaxed each glass's atoms and volume at 0 K. Springs kept the hot anions from pairing. So fast a quench leaves more disorder than a real glass has, and the composition may really crystallise or unmix.", "cell": "Number 3 of 6. One cell's values scatter about the glass's.", "atoms_in_the_cell": {"Al": 13, "La": 21, "O": 61, "Zr": 5}, "structure": {"method": "A learned potential's quench, last relaxed in r²SCAN+rVV10 by our DFT code.", "cubic_cell_side_angstrom": 11.369, "positions_angstrom": {"Al": [[4.94, 9.17, 6.64], [9.1, 0.53, 0.76], [10.2, 2.64, 5.23], [9.96, 6.03, 2.58], [1.99, 9.92, 7.24], [9.88, 3.07, 2.19], [7.48, 7.64, 7.56], [2.22, 5.28, 0.09], [4.65, 10.88, 4.32], [10.99, 7.32, 11.35], [9.41, 1.47, 7.79], [3.82, 4.35, 9.02], [3.99, 10.51, 9.26]], "La": [[4.76, 6.19, 2.14], [7.92, 0.51, 4.3], [3.66, 2.02, 11.14], [10.24, 9.87, 6.59], [1.82, 4.26, 3.49], [7.31, 10.85, 9.01], [6.11, 10.55, 1.04], [10.83, 3.57, 10.61], [10.79, 6.27, 5.66], [5.49, 2.28, 6.75], [7.03, 3.71, 0.29], [1.15, 3.68, 7.37], [5.2, 7.2, 9.88], [7.36, 8.12, 4.41], [8.41, 4.72, 8.01], [4.25, 5.71, 5.92], [1.88, 0.85, 4.7], [1.55, 7.01, 8.92], [7.49, 4.53, 4.38], [0.44, 10.78, 9.91], [10.38, 9.56, 2.66]], "O": [[11.33, 5.55, 8.11], [3.13, 6.71, 3.88], [7.64, 1.7, 7.86], [9.22, 2.27, 0.77], [0.23, 2.88, 1.91], [3.13, 6.76, 11.29], [9.55, 4.12, 5.89], [6.5, 2.35, 4.58], [5.16, 10.29, 7.96], [5.93, 6.34, 4.18], [8.58, 6.79, 6.51], [6.33, 4.4, 6.56], [3.0, 4.51, 1.43], [3.56, 3.32, 7.63], [5.8, 7.67, 6.89], [8.94, 6.52, 3.89], [9.06, 9.8, 4.59], [2.3, 4.26, 9.98], [8.53, 11.27, 2.27], [5.67, 0.22, 3.11], [0.51, 5.77, 11.27], [9.84, 11.31, 8.57], [4.48, 8.66, 1.44], [1.02, 1.67, 10.84], [10.44, 2.75, 8.37], [0.99, 10.93, 6.26], [0.57, 2.78, 5.18], [9.69, 1.14, 6.05], [3.12, 10.15, 3.94], [0.28, 8.42, 4.86], [9.18, 4.64, 1.88], [0.03, 5.63, 3.44], [0.71, 8.95, 7.99], [3.98, 3.75, 4.35], [1.44, 8.55, 2.2], [8.72, 4.24, 10.19], [3.75, 5.99, 8.39], [1.77, 5.33, 5.93], [2.27, 10.87, 0.45], [2.8, 1.73, 2.39], [5.72, 9.85, 5.21], [6.54, 6.21, 0.38], [5.41, 1.96, 1.13], [0.85, 8.48, 10.83], [7.26, 6.62, 8.95], [6.78, 8.92, 10.61], [8.06, 9.28, 7.48], [2.5, 11.05, 8.53], [7.64, 8.62, 1.95], [7.8, 0.19, 11.07], [3.54, 8.96, 9.93], [0.4, 0.05, 3.1], [10.09, 7.38, 1.49], [4.88, 0.19, 10.33], [9.31, 2.49, 3.72], [10.68, 11.13, 0.62], [3.18, 8.85, 6.47], [9.6, 7.66, 10.37], [5.07, 3.81, 10.09], [6.06, 4.07, 2.49], [4.19, 0.98, 5.17]], "Zr": [[1.07, 0.98, 1.45], [2.69, 8.87, 0.58], [2.12, 8.41, 4.06], [4.97, 2.39, 3.14], [7.98, 7.64, 0.21]]}}, "density": {"method": "The volume that VASP's r²SCAN+rVV10 gave after the learned potential's quench.", "known_error": "It was 4% from the measured density (root mean square) in 45 oxide glasses and dense films.", "g_per_cm3": 5.31}, "thermal_conductivity": {"method": "Calculated by the harmonic theory of Allen and Feldman, in r²SCAN+rVV10 without spin, by our plane-wave PAW DFT code. That relaxed the cell's atoms again at its volume, to 0.003 eV/Å, and found its force constants by perturbation theory, at 500 eV and Γ. They were interpolated to 4×4×4 wavevectors, with the long-ranged forces of the Born charges. A mode's diffusivity sums its couplings to the others by the heat flux, and we gave that sum's delta function a Gaussian's standard deviation of 1 meV, which is four spacings of the lower half of the modes. The modes have Bose–Einstein statistics, and the structure is frozen at every temperature. Anharmonicity, the long free paths of sound waves, any electrons' heat and a film's interfaces are left out.", "known_error": "It usually reads low, and it failed its check on films. For about 55 bulk oxide glasses at room temperature, it gave a median 0.8 of the measured value, and 0.65 to 1.1 for eight in ten. About a quarter of those were measured as diffusivities, which we multiplied by our own heat capacities. For 19 oxide and nitride films the median was 0.8 too, but that range was 0.5 to 1.6, and it predicted the changes between one laboratory's films no better than assuming none. In–Zn and In–Ga–Zn oxides read 0.45 to 0.75, and no oxide of Hf or Zr could be checked. Other temperatures are nearly unchecked, and the cold values can be much lower still, as Si₃N₄'s was at 100 K.", "at_300_k_w_per_m_k": 0.768, "along_x_y_and_z_at_300_k_w_per_m_k": [0.797, 0.722, 0.784], "by_temperature_w_per_m_k": {"100 K": 0.417, "150 K": 0.559, "200 K": 0.656, "250 K": 0.722, "300 K": 0.768, "400 K": 0.824, "500 K": 0.854, "600 K": 0.873}}, "dielectric_response": {"method": "Perturbation theory in r²SCAN+rVV10 by our DFT code, on a shifted 2×2×2 mesh, with the ions' part from the harmonic modes at Γ. One soft mode can dominate that part in a cell.", "known_error": "These weren't themselves checked against measurements. In 356 oxide cells both constants were a median 2% above those of a method in VASP, whose static constant erred by about 25% against measured oxides. That one was 1.6 to 1.8 times too high for five of nine films with much La or Zr, and only 0.4 to 0.6 of the four highest measured constants, those of Nb₂O₅, SrTa₂O₆, LaLuO₃ and a bismuth borate.", "electronic_dielectric_constant": 3.81, "static_dielectric_constant": 23.9, "mean_born_charges_e": {"Al": 2.61, "La": 4.07, "O": -2.34, "Zr": 4.64}}, "run_times": ["r²SCAN+rVV10 relaxation, perturbation theory with a field and Allen–Feldman sums in our DFT code (100 atoms): 586 s on 16 vCPUs (AMD EPYC)."]}